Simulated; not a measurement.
{"formula": "CaLu2O4", "space_group": "Pnma", "property": "dielectric response", "method": {"name": "r²SCAN perturbation theory, at 0 K", "program": "dft", "known_error": "In our tests against measurements, in r²SCAN, electronic permittivities of main-group and closed-shell compounds were typically 4% too high (65 crystals), and static ones from 20 to 40 were 16% off (20, mostly measured at room temperature)."}, "notes": ["The indices and the reflectance, at normal incidence, hold well below the gap and above the vibrations, and the polarisability is by Clausius and Mossotti's relation. A single permittivity is a mean over directions, and the single index and the reflectance follow from the mean electronic permittivity. The principal indices are listed lowest first, and the birefringence is their spread.", "Tensors have x along a and y in the plane of a and b, and a Born tensor is that of the atom at its site's listed position, with a row for each direction of the field. An element's sites are numbered in the structure's order.", "The listed frequencies are harmonic, at Γ and transverse, with each degenerate set given once. Stability away from Γ wasn't calculated.", "The remaining notes are on the crystal's structure and ground state.", "The gap in r²SCAN is typically 20 to 30% too narrow, by our tests."], "values": {"static_permittivity": 29.6, "electronic_permittivity": 4.0, "ionic_permittivity": 25.6, "refractive_index": 2.0, "principal_refractive_indices": [1.972, 1.997, 2.033], "birefringence": 0.061, "reflectance_below_the_gap": 0.111, "electronic_polarisability_Å3_per_formula_unit": 11.0, "static_permittivity_tensor": [[50.8, 0, 0], [0, 19.8, 0], [0, 0, 18.1]], "electronic_permittivity_tensor": [[3.89, 0, 0], [0, 4.13, 0], [0, 0, 3.99]], "born_charges_e": [{"site": "Ca", "mean": 2.48, "tensor": [[2.61, 0, 0.04], [0, 2.36, 0], [0.05, 0, 2.47]]}, {"site": "Lu1", "mean": 3.64, "tensor": [[3.41, 0, -0.21], [0, 4.09, 0], [-0.1, 0, 3.43]]}, {"site": "Lu2", "mean": 3.72, "tensor": [[3.36, 0, -0.16], [0, 3.87, 0], [-0.06, 0, 3.93]]}, {"site": "O1", "mean": -2.44, "tensor": [[-2.32, 0, 0.02], [0, -2.61, 0], [0.14, 0, -2.4]]}, {"site": "O2", "mean": -2.47, "tensor": [[-2.82, 0, -0.02], [0, -2.57, 0], [-0.02, 0, -2.02]]}, {"site": "O3", "mean": -2.44, "tensor": [[-2.33, 0, 0.01], [0, -2.57, 0], [-0.04, 0, -2.43]]}, {"site": "O4", "mean": -2.49, "tensor": [[-1.91, 0, 0.43], [0, -2.57, 0], [0.59, 0, -2.98]]}], "infrared_active_frequencies_cm-1": [37, 76, 78, 104, 109, 119, 124, 142, 151, 203, 220, 223, 241, 255, 260, 278, 281, 286, 296, 307, 353, 378, 387, 443, 470, 476, 491, 496, 555, 570, 631, 637], "permittivity_that_each_adds": [9.97, 0.03, 0.12, 0.08, 0.0, 0.27, 0.49, 2.76, 0.3, 0.26, 1.13, 0.11, 0.04, 0.04, 4.78, 1.87, 0.01, 2.18, 0.25, 0.3, 0.01, 0.0, 0.0, 0.2, 0.12, 0.18, 0.0, 0.02, 0.0, 0.0, 0.0, 0.04], "other_optical_frequencies_cm-1": [57, 59, 72, 77, 84, 88, 93, 99, 114, 115, 115, 118, 124, 138, 145, 160, 161, 164, 186, 221, 242, 243, 264, 269, 280, 295, 303, 316, 324, 328, 334, 351, 354, 372, 373, 378, 410, 413, 447, 457, 463, 465, 466, 468, 496, 506, 588, 647, 664], "highest_polar_longitudinal_frequency_cm-1": 667}, "structure": {"cell": {"a": 9.695, "b": 3.285, "c": 11.549}, "sites": [["Ca", "4c", 0.2454, 0.25, 0.1489], ["Lu", "4c", 0.0771, 0.25, 0.8895], ["Lu", "4c", 0.0783, 0.25, 0.3875], ["O", "4c", 0.0783, 0.25, 0.58], ["O", "4c", 0.2868, 0.25, 0.8186], ["O", "4c", 0.3686, 0.25, 0.5216], ["O", "4c", 0.4906, 0.25, 0.2857]], "relaxed_in": "r²SCAN", "starting_structure": "a measured one from the Crystallography Open Database"}, "ground_state": {"method": "r²SCAN", "program": "dft", "energy_above_hull_meV_per_atom": 32, "magnetic_order": "none"}, "notes_on_the_results": {"notes": ["Of the 25.6 that the ions add to the mean permittivity, 9.97 comes from the vibration at 37 cm⁻¹ (kinetic energy 64% Lu and 30% O), 4.78 from that at 260 cm⁻¹ (87% O and 10% Lu) and 2.76 from that at 142 cm⁻¹ (37% O, 34% Ca and 29% Lu). The polar vibrations' mean frequency, weighted by what each adds and taken over inverse squares, is 57 cm⁻¹.", "The lowest optical vibration's kinetic energy is 64% Lu and 30% O, and the highest one's 95% O.", "The structure's symmetry forbids piezoelectricity."]}, "run_times": {"this_property": ["r²SCAN DFPT Γ-point phonons, permittivity and Born charges with their ground state (28 atoms, 24 k-points, 160-point k-mesh for the field's response in a reduced basis): 13 min on 16 vCPUs (AMD EPYC)."]}}